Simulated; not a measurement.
{"formula": "KTlWSe4", "space_group": "P2_1/m", "property": "orbital make-up of the electronic states", "method": {"name": "r²SCAN+rVV10, with Löwdin's projections of the states", "program": "our DFT code", "known_error": "In our tests on 61 crystals, our DFT code and VASP agreed within 0.05 eV on a centre and 1 point on a share nine times in ten, but another choice of orbitals often changes a share by 10 to 60% of itself, and typically moves a centre by 0.1 eV, or by 0.3 for an early metal's d and 0.7 for a metal's p."}, "notes": ["Our DFT code projects the states on free atoms' orbitals, made orthogonal by Löwdin's method, and our own script averages over energy, so counts and shares are approximate.", "A shell's centre is the mean energy of the middle 80% of its filled states, over all its element's atoms, and its marks are the means around their 10% and 90% points. Its count includes its share of the bonds, so a formally empty shell has one too.", "Energies are from the valence-band top, and states are counted down to −17 eV. A shell may have gaps between its marks, so its centre is a mean and needn't be a level. Weight in a distant band can pull a mark far out, and the centre too.", "The shares of the highest filled and the lowest empty state are means over any states that are degenerate with them. Those within 0.3 eV can differ, since a flatter band nearby can outweigh that state.", "The rest of the states lies in shells that aren't named, such as most elements' outer s, or in no orbital, as between the atoms. Most metals' empty p shells aren't projected on, so their neighbours' counts and shares take in part of that weight.", "These states are calculated without spin–orbit coupling, which would split Se 4p, Tl 6p and W 5d.", "The remaining notes are on the crystal's structure and ground state.", "The gap in r²SCAN+rVV10 is typically 20 to 30% too narrow, by our tests."], "structure": {"cell": {"a": 6.8, "b": 7.107, "c": 9.542, "beta": 109.9}, "sites": [["K", "2e", 0.2024, 0.25, 0.0181], ["Tl", "2e", 0.3037, 0.25, 0.5868], ["W", "2e", 0.8182, 0.25, 0.2201], ["Se", "2e", 0.5758, 0.25, 0.3411], ["Se", "2e", 0.6635, 0.25, 0.9617], ["Se", "4f", 0.0358, 0.5087, 0.2985]], "relaxed_in": "r²SCAN+rVV10", "starting_structure": "a calculated one from the Alexandria database"}, "values": {"filled_shells": {"K 3p": {"electrons_per_atom": 6.0, "centre_eV": -13.25, "lower_mark_eV": -13.3, "upper_mark_eV": -12.9}, "Tl 6s": {"electrons_per_atom": 1.9, "centre_eV": -4.25, "lower_mark_eV": -5.3, "upper_mark_eV": -1.3}, "Tl 6p": {"electrons_per_atom": 0.9, "centre_eV": null, "lower_mark_eV": null, "upper_mark_eV": -0.9}, "W 5d": {"electrons_per_atom": 4.7, "centre_eV": null, "lower_mark_eV": null, "upper_mark_eV": -2.0}, "Se 4p": {"electrons_per_atom": 4.5, "centre_eV": -1.95, "lower_mark_eV": -3.7, "upper_mark_eV": -0.5}}, "shares_within_0.3_eV_of_the_valence_band_top_percent": {"Se 4p": 96, "W 5d": 1, "Tl 6p": 1, "the rest": 1}, "shares_within_0.3_eV_of_the_conduction_band_bottom_percent": {"W 5d": 54, "Se 4p": 29, "Tl 6p": 11, "the rest": 5}, "shares_of_the_highest_filled_state_percent": {"Se 4p": 99, "the rest": 1}, "shares_of_the_lowest_empty_state_percent": {"W 5d": 55, "Se 4p": 26, "Tl 6p": 13, "the rest": 5}}, "ground_state": {"method": "r²SCAN+rVV10", "program": "our DFT code", "energy_above_hull_meV_per_atom": 43, "magnetic_order": "none"}, "notes_on_the_results": {"notes": ["Part of Tl 6p lies far down, among the s bands, which pull its lower mark down to −12.4 eV, and can pull its centre too, which comes out at −4.24 eV, so neither is given as a value.", "Part of W 5d lies far down, among the s bands, which pull its lower mark down to −7.2 eV, and can pull its centre too, which comes out at −2.88 eV, so neither is given as a value.", "The highest energy at which K 3p holds most of the states is −13.16 eV, and the next band begins 0.15 eV above that."]}, "run_times": {"this_property": ["Our DFT code, r²SCAN+rVV10 single point with density of states (14 atoms, 48 k-points, 504-point k-mesh for the density of states): 57 s on 16 vCPUs (Intel Xeon)."]}}